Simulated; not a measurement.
{"formula": "TlUO3", "space_group": "Pm-3m", "property": "effective masses", "method": {"name": "r²SCAN+U without spin–orbit coupling or phonons, as the bare bands' conductivity masses, averaged over each edge's carriers at 300 K", "program": "The DFT code and BoltzTraP2 26.3.1"}, "notes": ["The distance to the next band is the least at one k-point, among the states within 0.1 eV of the edge.", "The moments are held in their order, which a real crystal may have lost at 300 K. Another order, even of nearly the same energy, can halve or double a heavy mass.", "These masses can depend strongly on the U, and with the same U two codes differed by a quarter in one of our tests. Real carriers in such a crystal may hop as small polarons, which are left out.", "In reality an actinide's 5f bands are much changed by spin–orbit coupling and by correlation, which are left out, so the figures for any edge that is made of them are only a rough guide.", "The remaining notes are on the crystal's structure and ground state.", "The ground state's moments on uranium are the spins alone, without the orbital moments that spin–orbit coupling brings. The real moments on uranium, and their order, may be quite different, or they may vanish.", "In our tests on UO₂, CeO₂ and CeF₃, the gap in r²SCAN+U was about 1 to 3 eV too narrow (against the measured gaps in Chen and Kaltsoyannis, J. Phys. Chem. C 126, 11426, 2022; Lukens et al., Chemical Science, 2023; and Itoh et al., Journal of Luminescence, 2009).", "With spin–orbit coupling a gap in r²SCAN+U is usually too narrow, so it needn't be nearer the real one than the gap without.", "r²SCAN+U can choose the wrong magnetic order, or give one to a crystal that really has none."], "caution": "Some of these results are doubtful; see the notes after them.", "structure": {"cell": {"a": 4.334}, "sites": [["Tl", "1a", 0, 0, 0], ["U", "1b", 0.5, 0.5, 0.5], ["O", "3c", 0, 0.5, 0.5]], "relaxed_in": "r²SCAN+U (U = 1 eV on uranium)", "starting_structure": "a calculated one from the Materials Project"}, "values": {"electron_mass_mₑ": 2.2, "electron_density_of_states_mass_mₑ": 12, "effective_density_of_conduction_states_at_300_K_per_cm3": 1e+21, "distance_to_the_next_conduction_band_of_its_spin_eV": 0.0, "hole_mass_mₑ": 12, "hole_density_of_states_mass_mₑ": 11, "effective_density_of_valence_states_at_300_K_per_cm3": 9.6e+20, "distance_to_the_next_valence_band_of_its_spin_eV": 0.88}, "ground_state": {"method": "r²SCAN+U", "program": "dft", "energy_above_hull_meV_per_atom": 0, "magnetic_order": "antiferromagnetic"}, "notes_on_the_results": {"notes": ["Two bands of one spin meet at the conduction bottom, to within 5 meV.", "HSE06 puts a band edge in another valley, so the masses may differ from these.", "The magnetic cell is twice as large as the crystal's primitive cell. That folds the bands, so the next band can be the same one, brought from another wavevector."], "on_the_method": {"known_error": "We have no test on magnets or on bands as narrow as its holes', whose masses depend strongly on the functional and the U, and whose real carriers often hop as small polarons."}}, "run_times": {"this_property": ["r²SCAN+U single point with band energies (10 atoms, 6×6×6 k-mesh, bands at 20 k-points, spin-polarised): 40 s on 4 vCPUs (Intel Xeon).", "r²SCAN+U single point with band energies, 4 runs (10 atoms, 6×6×6 k-mesh, spin-polarised): from 13 s (bands at 208 k-points) to 28 s (bands at 116 k-points) on 16 vCPUs, summing to 75 s.", "BoltzTraP2, band interpolation and Boltzmann transport (10 atoms, 16 bands, 312 irreducible k-points): 26 s on 4 vCPUs (Intel Xeon).", "Together these used 24 vCPU-minutes."]}}